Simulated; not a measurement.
{"formula": "Na3InV2O8", "space_group": "C2/m", "property": "relaxed structure and formation energy", "method": {"name": "r²SCAN", "program": "dft", "known_error": "On oxides and halides in our tests, it missed measured formation enthalpies by 0.07 eV per atom and volumes by 1% on average. Its competing phases and elements may have used any of our builds. Put on one zero, their energies agreed within 0.13 meV per atom in nine of ten, but about one magnetic run in fifty ended in another state."}, "notes": ["A learned potential took the relaxation's first steps, and DFT finished it. No distortion of lower symmetry was looked for, except any that an order of spins or orbitals brings, so the crystal may be unstable against one.", "The hull is built from a list of measured and predicted phases of these elements, in the same method. Most of those were relaxed by a learned potential and then loosely by DFT, which in a few left the potential's cell as it was.", "In our tests the cohesive energies of 22 transition metals missed by 0.4 eV per atom on average, and a compound carries its elements' errors in proportion.", "A label such as Na1 counts that element's sites, in the structure's order.", "The formation energy is relative to bcc Na, tetragonal In, bcc V and O₂ molecules.", "Our list of phases has no other structure of this formula, so none was compared.", "In a chromate or an alkali metal's vanadate, the gap in r²SCAN can be too wide, as four were by 15 to 23% in our tests."], "structure": {"cell": {"a": 9.058, "b": 5.784, "c": 7.067, "beta": 90.81}, "sites": [["Na", "2a", 0, 0, 0], ["Na", "4i", 0.3149, 0, 0.7691], ["In", "2c", 0, 0, 0.5], ["V", "4i", 0.3515, 0, 0.2731], ["O", "4i", 0.2344, 0, 0.4599], ["O", "4i", 0.2515, 0, 0.0755], ["O", "8j", 0.0352, 0.2558, 0.7218]], "relaxed_in": "r²SCAN", "before_relaxation": {"source": "a calculated one, made by putting other elements into a structure from the Materials Project or the Crystallography Open Database and relaxing it with the learned potential PET-OMat", "space_group": "C2/m", "cell": {"a": 9.246, "b": 5.901, "c": 7.156, "beta": 90.73}, "sites": [["Na", "2a", 0, 0, 0], ["Na", "4i", 0.3173, 0, 0.7659], ["In", "2c", 0, 0, 0.5], ["V", "4i", 0.3511, 0, 0.2729], ["O", "4i", 0.2317, 0, 0.459], ["O", "4i", 0.2534, 0, 0.0722], ["O", "8j", 0.0357, 0.2561, 0.7214]]}}, "values": {"formation_energy_eV_per_atom": -2.367, "energy_above_hull_meV_per_atom": 0, "cohesive_energy_eV_per_atom": 5.06, "band_gap_eV": 3.72, "gap_is_direct": false, "least_direct_gap_eV": 3.88, "density_g_per_cm3": 3.71, "volume_Å3_per_atom": 13.22, "magnetic_order": "none", "dimensions_of_bonding": 3, "is_polar": false, "nearest_neighbours_Å": {"V–O": 1.65, "In–O": 2.15, "Na–O": 2.25}, "neighbours": {"Na1": "6 O (2 at 2.33 and 4 at 2.48 Å) [NaO₆ octahedron, angles 73 to 107°]", "Na2": "6 O (4 at 2.25 to 2.47 and 2 at 2.95 Å) [2 more O at 3.15 Å]", "In": "6 O (2 at 2.15 and 4 at 2.18 Å) [InO₆ octahedron, angles 86 to 94°]", "V": "4 O (1 at 1.65, 1 at 1.70 and 2 at 1.75 Å) [VO₄ tetrahedron]", "O1": "1 V at 1.70 Å, 1 In at 2.15 Å and 1 Na at 2.29 Å", "O2": "1 V at 1.65 Å and 2 Na at 2.25 and 2.33 Å", "O3": "1 V at 1.75 Å, 1 In at 2.18 Å (V–O–In 130°) and 3 Na (1 at 2.47, 1 at 2.48 and 1 at 2.95 Å)"}, "shortest_distances_of_other_pairs_Å": {"Na–V": 3.04, "Na–Na": 3.31, "Na–In": 3.41, "In–V": 3.56}, "lowest_mixture_of_other_formulas": [{"formula": "Na4V2O7", "space_group": "C2/c", "share_of_atoms": 0.464, "formation_energy_eV_per_atom": -2.414, "structure_is_from": "the Materials Project"}, {"formula": "NaVO3", "space_group": "C2/c", "share_of_atoms": 0.357, "formation_energy_eV_per_atom": -2.502, "structure_is_from": "the Materials Project"}, {"formula": "In2O3", "space_group": "Ia-3", "share_of_atoms": 0.179, "formation_energy_eV_per_atom": -1.851, "structure_is_from": "the Materials Project"}], "energy_above_that_mixture_meV_per_atom": -22}, "notes_on_the_results": {"notes": ["Through its 6 O, Na1 shares faces with 2 Na, edges with 2 In, and corners with 4 Na (Na–O–Na 97°) and 6 V. Through its 6 O, Na2 shares faces with 1 Na and 1 In, an edge with 1 V, and corners with 6 Na (Na–O–Na 97 to 165°), 2 In and 4 V. Through its 6 O, In shares faces with 2 Na, edges with 2 Na, and corners with 4 Na and 6 V. Through its 4 O, V shares an edge with 1 Na, and corners with 7 Na and 3 In.", "The relaxed crystal is itself among the listed phases, one built by analogy with a form of Na₃InP₂O₈.", "No moments survive from a start with parallel spins.", "The band gap is indirect, from the zone-boundary point k = (1, 0, 0) to a point near k = (0, 0.61, 0). The least direct gap lies at a point near k = (1, 0.16, 0). Here k is in the reciprocal axes of the conventional cell."]}, "run_times": {"relaxation_and_ground_state": ["r²SCAN single point, 2 runs (14 atoms): 3 s (192 k-points) and 3 s (48 k-points, spin-polarised) on one H100 GPU.", "r²SCAN relaxation (14 atoms, 48 k-points, 7 steps): 5 s on 16 vCPUs (AMD EPYC).", "r²SCAN single point with band energies (14 atoms, 48 k-points, bands at 104 k-points): 5 s on 16 vCPUs (AMD EPYC).", "r²SCAN single point with band energies (14 atoms, 48 k-points, bands at 42 k-points): 48 s on 4 vCPUs (AMD EPYC 7R43).", "Together these used 5.9 vCPU-minutes and 6 s of an H100."]}}